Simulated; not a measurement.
{"series": "Guests put into the same voids of amorphous TaB₂, in which only the guest changes", "guest": "Ga", "host": "amorphous TaB₂", "what": "One extra Ga atom, put in turn into each cell's roomiest void and the roomiest that lies 4.5 Å or more from that, and the lowest way that was found out of the place in which it comes to rest. That can be the site of a host atom, which it has pushed away. These are single hops, often uphill or with neighbours moving too, and not a path across the film.", "method": "Plane-wave PAW DFT in our DFT code, in neutral cells at the host's own lattice, with a Gaussian smearing of 0.1 eV and no vibrational terms. r²SCAN relaxed the atoms to about 0.025 eV/Å, and ran climbing-image elastic bands to 0.06, at the one k-point (¼, ¼, ¼) and without the program's default test that a top has only one unstable direction. Its energies are single points with a search for lower electronic states, on a shifted 2×2×2 mesh, with a smooth cutoff centred on 510 eV, and are extrapolated to no smearing. PBEsol and RPBE have the same structures, scaled to the host's volume in that functional, with no relaxation or search of their own, so a very low barrier can come out negative. They start from r²SCAN's state, or for a foreign guest from V to Ni afresh, with a moment on it.", "search": "The learned potential PET-MAD-S 1.6 let the guest fall, up to six times, to any lower state that it found within 2 Å or behind a barrier under 0.3 eV. It then pulled it in up to 16 directions until it rested in a well 2 Å or more away, and relaxed up to six of those paths. r²SCAN ran up to four of the lowest. From r²SCAN's start, another learned potential then made bands to up to 32 points around the guest, and r²SCAN ran up to three of the lowest. Where r²SCAN met a lower start, both searches proposed again from there, for up to six rounds in all. r²SCAN's lowest band from the last start that moves the guest 1.8 Å or more is given, with any that ends in a well preferred. In 3 of the voids a like guest's result pointed to a much lower path or site, so its path, or its whole structure with this guest in its place, was tried too, with more rounds from any lower start. ", "definitions": "The solution energy is the cell's with the guest, less the host's and that of an atom of the guest's element. Where the host relaxed to a lower state once the guest was taken out, that state is the reference (host_settled_by_eV). The barrier is the path's top over its start, and the top over the element is the sum of those two. Any settling of the glass along the path counts in its top and end. Where the guest's resting place includes the chief moves of a still lower state, which the same cell reached once a guest was taken out in another run, that one is the reference (host_settled_in_another_run_by_eV). An element's reference is its crystal, relaxed in each functional: orthorhombic (α) Ga. A rate is (kT/h) exp(−barrier/kT), with that prefactor assumed, for a guest that is already at the start. It ignores the hop back, and so is no rate of diffusion. Neighbours lie within 0.45 Å of the sum of the two covalent radii. Charges and volumes are Bader's, and are null where the program warned of unstable basins at or beside the guest, and for Be, whose charges proved erratic. Moments are Hirshfeld's, and in a host that is otherwise no magnet a small one on the cell alone may be an artefact. atoms_near lists those within 3.6 Å of the guest, by their x, y and z from it in Å. band is at the one k-point, and gives each image's distance of the guest from its start in Å, and its energy in eV. Of the other bands, an unfinished one was usually stopped as too high, so its top is no saddle, and one to no well ends under 0.05 eV below its top. band's_warnings are the program's own codes. estimated_change_at_a_relaxed_volume_eV comes from the pressures and the bulk modulus, and isn't included in any value.", "lab_check": "This missed its check. It rests on three loose measurements of Cu's activation energy, with a mark of 25% on average. The last probably includes the energy of solution, and our mean top over the element is 58% under it. We found no value that we could use for amorphous Ta–N, Ta–Si–N, Ti–Si–N, W–N or a carbide. In 32 scored cases in metallic glasses the same barrier was on average 53% off, and too low in all. So these single hops' barriers and rates shouldn't be taken for those of long-range diffusion. No solution energy was checked.", "known_errors": "Sites differ, so in nitrides and carbides a case's mean solution energy has a standard error of about 0.24 eV (34% of its typical size), and its mean barrier one of 0.23 eV (18%). In other hosts those are 0.16 eV (26%) and 0.18 eV (16%). A missed path leaves a barrier too high, and a missed site leaves a solution energy too high and usually its barrier too low. A settling of the glass that no run exposed counts as binding, and leaves a solution energy too low. The later rounds of the search lowered the first round's top by over 0.1 eV in 161 of 791 voids. In 5% of hops the motion across the top is chiefly the host's, so the barrier of the guest's own step may differ. In 15 cases, a search twice as hard from another seed moved 90 solution energies by a mean of 0.24 eV (31% of their mean size): 22 down and 14 up by over 0.1 eV, and at worst by 2.0. It moved 88 barriers by a mean of 0.29 eV (22% of their mean size): 22 down and 24 up by over 0.1 eV, and at worst by 2.5. It moved those 15 cases' mean barriers by a mean of 0.16 eV (12% of their mean size). Going from the one k-point to the mesh moved 1309 barriers of voids and vacancies by a mean of 0.05 eV (5% of their mean size), and a 3×3×3 mesh then moved 16 voids' barriers by a mean of 0.02 eV (1% of their mean size). VASP's r²SCAN, on the same structures, differed from 23 barriers by a mean of 0.005 eV (0.5% of their mean size). The test of a top's order left 13 voids' barriers unchanged, 12 of them in metallic glasses. Three more, in trial cells of nitrides, gave no comparison, as the repeat found a lower start. No larger cell was tried.", "the_host": {"cells": "3 periodic cells with no surface, chosen from four or five for a low energy and no strong Bragg peak, though so small a cell can be partly ordered or demixed. Learned potentials quenched them from the melt (NEP89, under 1 GPa, at about 40 K/ps). The learned PET-MAD-S 1.6 annealed each briefly and kept whichever of 520 or more local disturbances, swaps of unlike atoms among them, lowered it, and r²SCAN relaxed it to about zero stress. Such a glass can still settle further, and a deposited film can be more porous, less pure or crystalline.", "atoms_in_a_cell": {"B": 80, "Ta": 40}, "in_r²SCAN_without_spin": {"density_g_cm3": 11.28, "one_cell's_rough_bulk_modulus_GPa": 250, "states_at_the_Fermi_level_per_eV_and_atom": 0.24, "mean_Bader_charges_e": {"B": -0.72, "Ta": 1.44}}}, "over_the_voids": {"solution_energy_eV": {"count": 6, "mean": {"r²SCAN": 1.42, "PBEsol": 1.16, "RPBE": 1.45}, "r²SCAN's_range": [0.62, 2.2], "r²SCAN's_standard_error": 0.22, "methods'_agreement_beyond_0.05_eV": {"on_each_member's_sign": {"agree": 6, "disagree": 0}, "on_each_pair's_order": {"agree": 14, "disagree": 0, "too_close_to_tell": 1}}}, "barrier_eV": {"count": 6, "mean": {"r²SCAN": 2.2, "PBEsol": 2.2, "RPBE": 2.06}, "r²SCAN's_range": [1.45, 2.83], "r²SCAN's_standard_error": 0.19, "methods'_agreement_beyond_0.05_eV": {"on_each_member's_sign": {"agree": 6, "disagree": 0}, "on_each_pair's_order": {"agree": 14, "disagree": 0, "too_close_to_tell": 1}}}, "top_over_the_element_eV": {"count": 6, "mean": {"r²SCAN": 3.62, "PBEsol": 3.36, "RPBE": 3.51}, "r²SCAN's_range": [2.68, 4.59], "r²SCAN's_standard_error": 0.32, "methods'_agreement_beyond_0.05_eV": {"on_each_member's_sign": {"agree": 6, "disagree": 0}, "on_each_pair's_order": {"agree": 12, "disagree": 2, "too_close_to_tell": 1}}}}, "voids": [{"cell": 1, "took_the_site_of_a_host_atom": "B", "solution_energy_eV": {"r²SCAN": 1.55, "PBEsol": 1.23, "RPBE": 1.54}, "barrier_eV": {"r²SCAN": 2.09, "PBEsol": 1.97, "RPBE": 1.95}, "top_over_the_element_eV": {"r²SCAN": 3.64, "PBEsol": 3.2, "RPBE": 3.5}, "end_over_start_eV": {"r²SCAN": 1.82, "PBEsol": 1.79, "RPBE": 1.76}, "log10_of_the_hop's_rate_per_s": {"100 °C": {"r²SCAN": -15.4, "PBEsol": -13.7, "RPBE": -13.5, "spread": 1.9}, "400 °C": {"r²SCAN": -2.5, "PBEsol": -1.6, "RPBE": -1.5, "spread": 1.0}}, "in_r²SCAN": {"start's_distance_from_the_void_Å": 1.8, "at_the_start": {"neighbours": {"B": {"count": 1, "shortest_Å": 2.02, "mean_Å": 2.02}, "Ta": {"count": 6, "shortest_Å": 2.48, "mean_Å": 2.69}}, "charge_e": -0.21, "volume_Å³": 13.9, "moment_μB": 0.0, "atoms_near": "B -0.81 1.49 1.11; Ta 0.75 -2.35 0.21; Ta -1.39 1.73 -1.28; Ta -0.69 -1.02 -2.32; B 0.38 1.17 2.37; Ta 2.35 0.01 -1.33; Ta -1.04 -0.85 2.37; B -2.40 1.02 0.95; B 2.55 -0.92 0.79; B 0.61 1.08 -2.56; B 1.12 2.31 -1.51; Ta -2.66 -1.50 0.03; B 2.91 0.75 0.76; B -1.05 -3.00 -1.01; B -0.12 2.81 1.84; B -2.92 -0.28 -1.82; B 1.94 -2.24 -1.84; B 2.33 1.83 1.96"}, "host_atoms_displaced_over_1_Å_at_the_start": {"B": 1}, "rise_in_the_cell's_pressure_on_insertion_GPa": 2.78, "estimated_change_at_a_relaxed_volume_eV": {"solution_energy": -0.1, "barrier": -0.04}, "at_the_top": {"neighbours": {"B": {"count": 3, "shortest_Å": 2.35, "mean_Å": 2.43}, "Ta": {"count": 5, "shortest_Å": 2.42, "mean_Å": 2.64}}, "charge_e": -0.1, "volume_Å³": 14.0, "moment_μB": 0.0}, "moving_most_across_the_top": "the guest", "at_the_end": {"neighbours": {"B": {"count": 3, "shortest_Å": 2.14, "mean_Å": 2.16}, "Ta": {"count": 5, "shortest_Å": 2.43, "mean_Å": 2.65}}, "charge_e": -0.12, "volume_Å³": 13.7, "moment_μB": 0.0}, "jump_Å": 1.99, "neighbours_left_behind": 3, "other_atoms_that_moved_over_1_Å": ["B 1.5", "Ta 1.2"], "band": [[0.0, 0.0], [0.0, 0.24], [0.2, 0.23], [0.1, 0.21], [0.3, 0.89], [0.7, 1.38], [1.4], [1.7, 1.76], [2.0, 1.66]], "other_bands'_tops_eV": ["2.71", "3.18 (unfinished)", "3.63 (unfinished)", "4.35 (unfinished)", "4.79 (unfinished)"], "moved_with_spin": false, "rise_in_the_cell's_pressure_from_start_to_top_GPa": 0.42}}, {"cell": 1, "took_the_site_of_a_host_atom": "B", "solution_energy_eV": {"r²SCAN": 1.71, "PBEsol": 1.4, "RPBE": 1.72}, "barrier_eV": {"r²SCAN": 2.83, "PBEsol": 2.95, "RPBE": 2.65}, "top_over_the_element_eV": {"r²SCAN": 4.54, "PBEsol": 4.35, "RPBE": 4.36}, "end_over_start_eV": {"r²SCAN": 2.75, "PBEsol": 2.84, "RPBE": 2.61}, "log10_of_the_hop's_rate_per_s": {"100 °C": {"r²SCAN": -25.3, "PBEsol": -26.9, "RPBE": -22.8, "spread": 4.1}, "400 °C": {"r²SCAN": -8.0, "PBEsol": -8.9, "RPBE": -6.7, "spread": 2.2}}, "in_r²SCAN": {"start's_distance_from_the_void_Å": 1.4, "at_the_start": {"neighbours": {"B": {"count": 5, "shortest_Å": 2.03, "mean_Å": 2.35}, "Ta": {"count": 4, "shortest_Å": 2.55, "mean_Å": 2.61}}, "charge_e": 0.27, "volume_Å³": 12.0, "moment_μB": 0.0}, "host_atoms_displaced_over_1_Å_at_the_start": {"B": 2}, "rise_in_the_cell's_pressure_on_insertion_GPa": 2.47, "estimated_change_at_a_relaxed_volume_eV": {"solution_energy": -0.08, "barrier": -0.15}, "at_the_top": {"neighbours": {"B": {"count": 5, "shortest_Å": 2.02, "mean_Å": 2.19}, "Ta": {"count": 4, "shortest_Å": 2.5, "mean_Å": 2.77}}, "charge_e": 0.34, "volume_Å³": 12.3, "moment_μB": 0.0, "atoms_near": "B 0.67 -1.74 0.76; B 1.84 -0.99 -0.25; B -2.14 -0.18 0.32; B -1.75 -0.05 -1.34; B -1.65 0.82 1.65; Ta -1.11 2.21 -0.35; Ta 1.90 1.71 0.05; Ta -1.68 -2.43 -0.56; Ta -1.37 -1.52 2.21; B -1.13 -1.06 -2.62; B 0.96 -1.73 2.49; B 0.52 -0.26 -3.17; B 0.01 -3.25 0.92; Ta 2.42 0.17 2.36; B 3.39 -0.42 0.11; B 0.59 1.07 3.23; Ta 2.71 -0.03 -2.25"}, "moving_most_across_the_top": "the guest", "at_the_end": {"neighbours": {"B": {"count": 6, "shortest_Å": 2.1, "mean_Å": 2.27}, "Ta": {"count": 6, "shortest_Å": 2.49, "mean_Å": 2.77}}, "charge_e": 0.25, "volume_Å³": 11.2, "moment_μB": 0.0}, "jump_Å": 2.58, "neighbours_left_behind": 4, "other_atoms_that_moved_over_1_Å": ["B 2.4"], "band": [[0.0, 0.0], [0.0, 0.28], [0.1, 0.17], [0.1, 0.31], [0.1, 0.4], [0.2, 0.31], [0.4, 0.89], [1.0, 2.26], [1.5, 2.79], [2.2, 2.62], [2.6, 2.64]], "band's_warnings": ["neb_end_point"], "other_bands'_tops_eV": ["3.17", "3.60 (unfinished)", "3.99 (unfinished)"], "moved_with_spin": false, "rise_in_the_cell's_pressure_from_start_to_top_GPa": 1.61}}, {"cell": 2, "took_the_site_of_a_host_atom": "B", "solution_energy_eV": {"r²SCAN": 2.2, "PBEsol": 1.93, "RPBE": 2.21}, "barrier_eV": {"r²SCAN": 2.39, "PBEsol": 2.36, "RPBE": 2.22}, "top_over_the_element_eV": {"r²SCAN": 4.59, "PBEsol": 4.29, "RPBE": 4.43}, "end_over_start_eV": {"r²SCAN": 2.02, "PBEsol": 2.1, "RPBE": 1.97}, "log10_of_the_hop's_rate_per_s": {"100 °C": {"r²SCAN": -19.4, "PBEsol": -19.0, "RPBE": -17.1, "spread": 2.3}, "400 °C": {"r²SCAN": -4.7, "PBEsol": -4.5, "RPBE": -3.5, "spread": 1.2}}, "host_settled_in_another_run_by_eV": {"r²SCAN": 0.55}, "in_r²SCAN": {"start's_distance_from_the_void_Å": 1.6, "at_the_start": {"neighbours": {"B": {"count": 3, "shortest_Å": 2.02, "mean_Å": 2.09}, "Ta": {"count": 5, "shortest_Å": 2.5, "mean_Å": 2.7}}, "charge_e": 0.01, "volume_Å³": 12.7, "moment_μB": 0.0, "atoms_near": "B -0.93 -0.58 -1.70; B 0.85 -1.73 0.68; B -0.99 1.77 0.88; Ta -0.47 1.99 -1.43; Ta 1.42 1.83 1.24; Ta -0.78 -0.28 2.55; Ta -2.04 -1.76 0.24; B 2.35 -1.49 -0.14; Ta 0.68 -2.46 -1.53; B -2.42 1.04 1.50; B 3.07 0.10 0.32; B -0.05 -3.15 0.61; B 1.81 1.42 -2.32; B 2.80 1.54 -0.75; B 0.55 -2.46 2.15; Ta 2.30 -0.94 2.29; B -0.55 2.24 2.63"}, "host_atoms_displaced_over_1_Å_at_the_start": {"B": 4}, "rise_in_the_cell's_pressure_on_insertion_GPa": 2.8, "estimated_change_at_a_relaxed_volume_eV": {"solution_energy": -0.17, "barrier": -0.11}, "at_the_top": {"neighbours": {"B": {"count": 4, "shortest_Å": 1.96, "mean_Å": 2.19}, "Ta": {"count": 5, "shortest_Å": 2.46, "mean_Å": 2.82}}, "charge_e": 0.07, "volume_Å³": 13.1, "moment_μB": 0.0, "atoms_near": "B -0.25 0.70 -1.81; B 1.29 -0.97 1.20; B -0.14 2.16 -0.84; B 0.33 -2.35 0.63; Ta -0.48 0.99 2.20; Ta 1.30 -1.61 -1.55; Ta -2.37 1.03 -0.63; B -1.29 -2.29 1.38; Ta 1.88 1.71 -1.92; Ta 3.18 0.12 0.42; B -2.82 -1.42 -1.01; B -2.79 0.83 1.60; B 0.48 0.42 -3.27; Ta 1.56 3.00 0.81; Ta -1.64 -0.76 -3.03; Ta 0.35 -1.82 3.04; B -1.50 3.19 -0.64; B 2.44 -0.56 2.58; Ta -1.27 -3.26 -0.84"}, "moving_most_across_the_top": "the guest", "at_the_end": {"neighbours": {"B": {"count": 3, "shortest_Å": 2.0, "mean_Å": 2.03}, "Ta": {"count": 6, "shortest_Å": 2.47, "mean_Å": 2.73}}, "charge_e": -0.22, "volume_Å³": 13.5, "moment_μB": 0.0}, "jump_Å": 2.95, "neighbours_left_behind": 6, "other_atoms_that_moved_over_1_Å": ["B 2.9"], "band": [[0.0, 0.0], [0.8, 0.36], [1.3, 0.5], [1.4, 1.55], [1.4, 1.59], [1.4, 1.8], [1.3, 1.59], [1.3, 1.1], [1.6, 1.34], [2.2, 2.0], [3.0, 1.67]], "other_bands'_tops_eV": ["2.54", "2.54 (unfinished)", "2.87 (unfinished)", "3.57 (unfinished)", "3.68 (unfinished)", "4.60 (unfinished)"], "moved_with_spin": false, "rise_in_the_cell's_pressure_from_start_to_top_GPa": 0.98}}, {"cell": 2, "took_the_site_of_a_host_atom": "B", "solution_energy_eV": {"r²SCAN": 0.62, "PBEsol": 0.65, "RPBE": 0.74}, "barrier_eV": {"r²SCAN": 2.47, "PBEsol": 2.59, "RPBE": 2.34}, "top_over_the_element_eV": {"r²SCAN": 3.09, "PBEsol": 3.25, "RPBE": 3.08}, "end_over_start_eV": {"r²SCAN": 2.33, "PBEsol": 2.54, "RPBE": 2.28}, "log10_of_the_hop's_rate_per_s": {"100 °C": {"r²SCAN": -20.5, "PBEsol": -22.1, "RPBE": -18.7, "spread": 3.4}, "400 °C": {"r²SCAN": -5.3, "PBEsol": -6.3, "RPBE": -4.3, "spread": 2.0}}, "in_r²SCAN": {"start's_distance_from_the_void_Å": 1.8, "at_the_start": {"neighbours": {"B": {"count": 2, "mean_Å": 2.26}, "Ta": {"count": 7, "shortest_Å": 2.61, "mean_Å": 2.78}}, "charge_e": -0.07, "volume_Å³": 13.6, "moment_μB": 0.0, "atoms_near": "B -0.05 1.74 -1.32; B -0.05 -2.05 1.10; Ta 1.92 -1.02 1.44; Ta -2.29 1.19 0.43; Ta 0.96 -2.05 -1.34; B -0.43 2.60 0.07; Ta -1.18 0.03 -2.43; B -2.61 -0.97 -0.49; Ta -0.82 -0.49 2.73; B -2.48 -1.06 1.25; Ta 1.72 2.43 0.10; B 2.94 0.68 -0.27; B 2.78 -0.93 -0.81; Ta 1.80 0.66 -2.36; B -0.30 2.54 1.69; B -1.72 -2.16 -1.56; B 1.25 0.50 3.16; B 1.05 -3.28 0.68; B -0.08 1.64 3.11; B -1.54 -2.49 1.96"}, "host_atoms_displaced_over_1_Å_at_the_start": {"B": 6}, "rise_in_the_cell's_pressure_on_insertion_GPa": 3.62, "estimated_change_at_a_relaxed_volume_eV": {"solution_energy": -0.21, "barrier": -0.25}, "at_the_top": {"neighbours": {"B": {"count": 3, "shortest_Å": 1.97, "mean_Å": 2.13}, "Ta": {"count": 5, "shortest_Å": 2.44, "mean_Å": 2.82}}, "charge_e": 0.18, "volume_Å³": 13.2, "moment_μB": 0.0}, "moving_most_across_the_top": "the guest", "at_the_end": {"neighbours": {"B": {"count": 4, "shortest_Å": 1.98, "mean_Å": 2.29}, "Ta": {"count": 5, "shortest_Å": 2.45, "mean_Å": 2.72}}, "charge_e": 0.01, "volume_Å³": 12.7, "moment_μB": 0.0}, "jump_Å": 2.52, "neighbours_left_behind": 6, "other_atoms_that_moved_over_1_Å": ["B 2.0"], "band": [[0.0, 0.0], [0.0, 0.24], [0.0, 0.36], [0.1, 1.0], [0.1, 0.64], [0.1, 0.87], [0.1, 1.09], [0.1, 1.13], [1.1, 1.91], [1.9, 2.44], [2.5, 2.29]], "other_bands'_tops_eV": ["3.79", "3.01 (unfinished)", "5.67 (unfinished)", "6.25 (unfinished)", "7.10 (unfinished)"], "moved_with_spin": false, "rise_in_the_cell's_pressure_from_start_to_top_GPa": 1.85}}, {"cell": 3, "solution_energy_eV": {"r²SCAN": 1.23, "PBEsol": 0.86, "RPBE": 1.23}, "barrier_eV": {"r²SCAN": 1.45, "PBEsol": 1.38, "RPBE": 1.3}, "top_over_the_element_eV": {"r²SCAN": 2.68, "PBEsol": 2.24, "RPBE": 2.53}, "end_over_start_eV": {"r²SCAN": 0.41, "PBEsol": 0.46, "RPBE": 0.27}, "log10_of_the_hop's_rate_per_s": {"100 °C": {"r²SCAN": -6.7, "PBEsol": -5.7, "RPBE": -4.6, "spread": 2.1}, "400 °C": {"r²SCAN": 2.3, "PBEsol": 2.8, "RPBE": 3.4, "spread": 1.1}}, "in_r²SCAN": {"start's_distance_from_the_void_Å": 0.4, "at_the_start": {"neighbours": {"B": {"count": 4, "shortest_Å": 2.07, "mean_Å": 2.27}, "Ta": {"count": 6, "shortest_Å": 2.46, "mean_Å": 2.85}}, "charge_e": 0.22, "volume_Å³": 11.9, "moment_μB": 0.0, "atoms_near": "B -1.76 -1.08 -0.13; B -0.81 2.14 -0.07; B 1.25 -0.73 1.81; B -0.44 -0.43 2.30; Ta 0.94 1.51 1.69; Ta -0.84 -0.50 -2.29; Ta 2.65 -0.23 -0.29; B 1.72 -1.97 0.79; B 1.32 -2.26 -0.94; B -0.80 1.96 -1.80; B -1.67 -1.63 1.53; Ta -2.35 0.74 1.44; B -2.94 -0.21 -0.89; B 1.85 0.43 -2.56; B 0.45 1.40 -2.84; Ta 1.67 2.55 -1.18; Ta -0.98 -3.15 -0.56; B 0.15 3.37 0.67; B -0.73 1.13 3.26"}, "host_atoms_displaced_over_1_Å_at_the_start": {}, "rise_in_the_cell's_pressure_on_insertion_GPa": 2.1, "estimated_change_at_a_relaxed_volume_eV": {"solution_energy": -0.06, "barrier": -0.03}, "at_the_top": {"neighbours": {"B": {"count": 3, "shortest_Å": 2.07, "mean_Å": 2.24}, "Ta": {"count": 6, "shortest_Å": 2.6, "mean_Å": 2.82}}, "charge_e": 0.13, "volume_Å³": 13.8, "moment_μB": 0.0, "atoms_near": "B -0.12 0.38 2.04; B 1.62 -0.01 1.52; B -1.81 -0.84 -1.39; B 1.63 -1.56 -1.22; B 2.14 -1.32 0.58; Ta -0.33 0.43 -2.55; Ta -0.60 -2.52 -0.95; Ta -2.01 1.57 1.17; Ta 1.24 2.20 1.28; B -2.63 0.55 -1.10; B -0.55 2.86 -0.45; Ta 0.43 -1.98 2.15; Ta 2.91 0.48 -0.61; B 1.52 -2.72 0.05; B 0.71 -1.95 -2.73; B -0.39 1.89 2.93"}, "moving_most_across_the_top": "B, 2.4 Å from the guest", "at_the_end": {"neighbours": {"B": {"count": 2, "shortest_Å": 2.1, "mean_Å": 2.31}, "Ta": {"count": 8, "shortest_Å": 2.58, "mean_Å": 2.8}}, "charge_e": -0.22, "volume_Å³": 13.5, "moment_μB": 0.0}, "jump_Å": 2.81, "neighbours_left_behind": 6, "other_atoms_that_moved_over_1_Å": ["B 2.5", "B 1.6", "Ta 1.3", "B 1.2"], "band": [[0.0, 0.0], [0.3, 0.61], [0.4, 0.65], [0.7, 0.87], [0.9, 1.4], [1.1, 1.35], [1.5, 1.28], [2.2, 1.04], [2.9, 0.78], [2.9, 0.65], [2.8, 0.38]], "other_bands'_tops_eV": ["1.54 (unfinished)", "1.97 (unfinished)", "3.82 (unfinished)"], "proposed_paths_that_gave_no_band": 1, "moved_with_spin": false, "rise_in_the_cell's_pressure_from_start_to_top_GPa": 0.42}}, {"cell": 3, "doubts": ["Some of these results are doubtful; see the notes after them."], "solution_energy_eV": {"r²SCAN": 1.23, "PBEsol": 0.86, "RPBE": 1.27}, "barrier_eV": {"r²SCAN": 1.94, "PBEsol": 1.95, "RPBE": 1.88}, "top_over_the_element_eV": {"r²SCAN": 3.17, "PBEsol": 2.81, "RPBE": 3.15}, "end_over_start_eV": {"PBEsol": 2.06, "RPBE": 1.81}, "log10_of_the_hop's_rate_per_s": {"100 °C": {"r²SCAN": -13.4, "PBEsol": -13.5, "RPBE": -12.5, "spread": 1.0}, "400 °C": {"r²SCAN": -1.4, "PBEsol": -1.5, "RPBE": -0.9, "spread": 0.6}}, "in_r²SCAN": {"start's_distance_from_the_void_Å": 0.8, "at_the_start": {"neighbours": {"B": {"count": 5, "shortest_Å": 2.05, "mean_Å": 2.24}, "Ta": {"count": 6, "shortest_Å": 2.61, "mean_Å": 2.85}}, "charge_e": 0.52, "volume_Å³": 10.8, "moment_μB": 0.0, "atoms_near": "B -1.68 -0.62 -0.99; B 2.08 -0.42 0.60; B -0.42 0.67 2.09; B 1.39 0.99 1.47; B -0.29 1.97 -1.50; B -0.73 -2.03 -1.39; Ta 2.04 1.36 -0.88; B -1.15 -1.06 2.20; Ta -2.42 0.58 1.07; Ta -0.34 -0.03 -2.74; Ta 1.10 -2.49 0.67; Ta 0.06 2.79 0.78; B -1.77 2.34 -0.43; B 0.94 -2.34 -1.68; B 1.96 0.02 -2.66; Ta -2.15 -2.50 0.43; B -1.87 1.93 -2.07; B -2.62 0.26 -2.30; B -3.36 -0.66 -0.97"}, "host_atoms_displaced_over_1_Å_at_the_start": {"B": 2}, "rise_in_the_cell's_pressure_on_insertion_GPa": 2.13, "estimated_change_at_a_relaxed_volume_eV": {"solution_energy": -0.07, "barrier": -0.05}, "at_the_top": {"neighbours": {"B": {"count": 4, "shortest_Å": 1.98, "mean_Å": 2.13}, "Ta": {"count": 5, "shortest_Å": 2.52, "mean_Å": 2.73}}, "charge_e": 0.39, "volume_Å³": 11.1, "moment_μB": 0.0, "atoms_near": "B -1.77 -0.80 -0.35; B 0.67 -0.38 -2.03; B 1.07 1.14 -1.51; B 1.19 0.62 1.75; Ta 0.32 -1.44 2.05; Ta 2.52 -0.35 -0.16; B -2.48 0.69 0.20; Ta -1.37 1.49 -1.69; Ta 1.19 2.42 0.34; B 1.24 -2.55 0.25; B -1.68 2.27 0.44; Ta -1.33 -1.53 -2.51; B 0.48 2.00 2.62; B 2.50 -0.53 2.17; Ta -1.15 -3.20 0.11; B -2.89 -1.96 -0.82"}, "moving_most_across_the_top": "B, 3.9 Å from the guest", "at_the_end": {"neighbours": {"B": {"count": 3, "shortest_Å": 1.97, "mean_Å": 2.04}, "Ta": {"count": 5, "shortest_Å": 2.51, "mean_Å": 2.68}}, "charge_e": 0.08, "volume_Å³": 12.1, "moment_μB": 0.0}, "jump_Å": 2.71, "neighbours_left_behind": 9, "other_atoms_that_moved_over_1_Å": ["B 3.2", "B 1.2"], "band": [[0.0, 0.0], [0.1, 0.16], [0.3, 0.8], [0.4, 1.26], [0.6, 1.78], [1.3, 1.85], [1.5, 1.89], [1.8], [1.9, 1.82], [2.4, 1.84], [2.7, 1.92]], "band's_warnings": ["neb_end_point"], "other_bands'_tops_eV": ["2.82", "6.60", "3.52 (unfinished)", "4.87 (unfinished)"], "proposed_paths_that_gave_no_band": 1, "moved_with_spin": false, "rise_in_the_cell's_pressure_from_start_to_top_GPa": 0.64}, "notes_on_the_results": {"doubts": ["The motion across the top is chiefly that of other atoms, so the barrier of the hopping atom's own step may differ."]}}], "run_times": ["a search for paths on the learned potential PET-MAD-S 1.6 (121 atoms): 3,072 s on 16 vCPUs (AMD EPYC).", "r²SCAN relaxations and elastic bands in our DFT code, for a guest in a void, 21 runs (121 atoms): 13 to 118 s each on one H100.", "searches for saddles and their ends with a learned potential, and not DFT, 9 runs (121 atoms): 40 to 224 s each on one shared H100.", "searches for lower electronic states, and single points in r²SCAN, PBEsol and RPBE, in our DFT code, 6 runs (121 atoms): 71 to 75 s each on one H100.", "a search for paths on the learned potential PET-MAD-S 1.6, 3 runs (121 atoms): 1,006 to 1,603 s each on 4 vCPUs (Intel Xeon).", "r²SCAN relaxation of an element's crystal in our DFT code (4 atoms): 23 s on 8 vCPUs (AMD EPYC).", "PBEsol relaxation of an element's crystal in our DFT code (4 atoms): 18 s on 8 vCPUs (AMD EPYC).", "RPBE relaxation of an element's crystal in our DFT code (4 atoms): 18 s on 8 vCPUs (AMD EPYC).", "searches for lower electronic states, and single points in r²SCAN, PBEsol and RPBE, in our DFT code, 3 runs (120 atoms): 27 to 29 s each on one H200."]}